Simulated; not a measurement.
{"formula": "CuHgCr4S8", "space_group": "F-43m", "property": "Bader charges", "method": {"name": "r²SCAN, with Bader's analysis of the density", "program": "our DFT code", "known_error": "In our tests on over 100 crystals, our DFT code's and VASP's mean charges of an element differed by 0.01 e in the median, and by about 0.3 e at most, in perchlorates, where our DFT code's match a calculation with all the electrons."}, "notes": ["Sites are numbered by element in the order of the structure's list, and are given only where an element's atoms differ by 0.05 e or more.", "A Bader charge is not an oxidation state: in a salt it's usually smaller, and in an alloy it also counts how the atoms share the space.", "Our own script averages the atoms' charges, and gives any maximum of the density on a bond between two like atoms of a non-metal or metalloid to those atoms.", "Electrons between the atoms, as in an electride, count as an atom's unless the density has a maximum there.", "The values leave out spin–orbit coupling.", "The remaining notes are on the crystal's structure and ground state.", "Without a U, r²SCAN can turn an insulating sulfide or selenide with moments into a metal, as r²SCAN did GaV₄S₈ in our tests, though most such metals had no gap in HSE06 either.", "r²SCAN can give a metal moments that are too large, or that the real one lacks, and can choose the wrong order."], "structure": {"cell": {"a": 10.077}, "sites": [["Cu", "4a", 0, 0, 0], ["Hg", "4c", 0.25, 0.25, 0.25], ["Cr", "16e", 0.6273, 0.6273, 0.6273], ["S", "16e", 0.3908, 0.3908, 0.3908], ["S", "16e", 0.8671, 0.8671, 0.8671]], "relaxed_in": "r²SCAN", "starting_structure": "a calculated one, made by putting other elements into a structure from the Materials Project or the Crystallography Open Database and relaxing it with the learned potential PET-OMat"}, "values": {"mean_charges_e": {"Cu": 0.65, "Hg": 0.61, "Cr": 1.41, "S": -0.86}, "charges_of_unlike_sites_e": {"S1": -0.81, "S2": -0.92}, "mean_basin_volumes_Å3": {"Cu": 14.3, "Hg": 22.7, "Cr": 9.7, "S": 22.5}}, "ground_state": {"method": "r²SCAN", "program": "our DFT code", "energy_above_hull_meV_per_atom": 22, "magnetic_order": "ferromagnetic"}, "notes_on_the_results": {"notes": ["The remaining notes are on the crystal's structure and ground state.", "The ground state's Fermi level lies about 0.2 eV below a gap of about 0.4 eV, with 1 hole between them for every 14 atoms."]}, "run_times": {"this_property": ["Our DFT code, r²SCAN single point with Bader charges (14 atoms, 8×8×8 k-mesh, spin-polarised): 54 s on 16 vCPUs (Intel Xeon)."]}}